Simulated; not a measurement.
{"formula": "Y2Rh5CuSi2", "space_group": "P4/mbm", "property": "orbital make-up of the electronic states", "method": {"name": "r²SCAN, with Löwdin's projections of the states", "program": "our DFT code", "known_error": "In our tests on 61 crystals, our DFT code and VASP agreed within 0.05 eV on a centre and 1 point on a share nine times in ten, but another choice of orbitals often changes a share by 10 to 60% of itself, and typically moves a centre by 0.1 eV, or by 0.3 for an early metal's d and 0.7 for a metal's p."}, "notes": ["Our DFT code projects the states on free atoms' orbitals, made orthogonal by Löwdin's method, and our own script averages over energy, so counts and shares are approximate.", "A shell's centre is the mean energy of the middle 80% of its filled states, over all its element's atoms, and its marks are the means around their 10% and 90% points. Its count includes its share of the bonds, so a formally empty shell has one too.", "Energies are from the Fermi level, and states are counted down to −12 eV, or −17 for Y 4d and Si 3p. A shell may have gaps between its marks, so its centre is a mean and needn't be a level. Weight in a distant band can pull a mark far out, and the centre too.", "Densities of states are of both spins, and are converged to about 5%, except beside narrow peaks and in dips. Those at the Fermi level are averaged over about 0.1 eV, so beside a steep edge they take in its tail.", "The rest of the states lies in shells that aren't named, such as most elements' outer s, or in no orbital, as between the atoms. Most metals' empty p shells aren't projected on, so their neighbours' counts and shares take in part of that weight.", "The d shell of Y is wide enough to take in part of the neighbours' states, so its weight in the filled states and at the Fermi level can be too high."], "structure": {"cell": {"a": 9.663, "c": 3.385}, "sites": [["Y", "4g", 0.1737, 0.6737, 0], ["Rh", "2c", 0, 0.5, 0.5], ["Rh", "8j", 0.0676, 0.2093, 0.5], ["Cu", "2a", 0, 0, 0], ["Si", "4g", 0.3736, 0.8736, 0]], "relaxed_in": "r²SCAN", "starting_structure": "a calculated one from the Alexandria database"}, "values": {"filled_shells": {"Y 4d": {"electrons_per_atom": 2.0, "centre_eV": -3.1, "lower_mark_eV": -6.6, "upper_mark_eV": -0.8}, "Rh 4d": {"electrons_per_atom": 8.4, "centre_eV": -2.73, "lower_mark_eV": -4.8, "upper_mark_eV": -1.0}, "Cu 3d": {"electrons_per_atom": 9.7, "centre_eV": -2.15, "lower_mark_eV": -3.3, "upper_mark_eV": -1.1}, "Si 3p": {"electrons_per_atom": 2.7, "centre_eV": -4.31, "lower_mark_eV": -6.0, "upper_mark_eV": -1.2}}, "states_at_the_fermi_level_per_eV_per_atom": 0.36, "mean_states_per_eV_per_atom_in_ranges_from_the_fermi_level": {"−1.5 to 0 eV": 0.83, "−0.3 to 0 eV": 0.42, "0 to 0.3 eV": 0.25, "0 to 1.5 eV": 0.49}, "shares_at_the_fermi_level_percent": {"Rh 4d": 48, "Y 4d": 16, "Si 3p": 12, "Cu 3d": 3, "the rest": 21}, "states_at_the_fermi_level_per_eV_per_atom_of_its_element": {"Y 4d": 0.3, "Rh 4d": 0.34, "Cu 3d": 0.1, "Si 3p": 0.21}}, "ground_state": {"method": "r²SCAN", "program": "our DFT code", "energy_above_hull_meV_per_atom": 60, "magnetic_order": "none"}, "notes_on_the_results": {"notes": ["Within 1.5 eV of the Fermi level the density of states, per eV and atom and averaged over about 0.1 eV, is highest (1.89) at the lower end of that range. Within 1.5 eV of the Fermi level it is lowest (0.16) at +0.55 eV."]}, "run_times": {"this_property": ["Our DFT code, r²SCAN single point with density of states (20 atoms, 176 k-points, 931-point k-mesh for the density of states): 33 s on 16 vCPUs (AMD EPYC)."]}}